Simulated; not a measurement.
{"formula": "CoHC5O4", "space_group": "C2/m", "property": "effective masses", "method": {"name": "r²SCAN without spin–orbit coupling or phonons, as the bare bands' conductivity masses, averaged over each edge's carriers at 300 K", "program": "The DFT code and BoltzTraP2 26.3.1", "known_error": "We have no test on magnets or on bands as narrow as its holes', whose masses depend strongly on the functional, and whose real carriers often hop as small polarons."}, "notes": ["A carrier's mass is the harmonic mean over directions.", "The distance to the next band is the least at one k-point, among the states within 0.1 eV of the edge.", "A density-of-states mass is that of one band with both spins which would hold as many carriers.", "The moments are held in their order, which a real crystal may have lost at 300 K. Another order, even of nearly the same energy, can halve or double a heavy mass.", "Coordinates of k are in the reciprocal axes of the conventional cell.", "The remaining notes are on the crystal's structure and ground state.", "r²SCAN can choose the wrong magnetic order, or give one to a crystal that really has none."], "caution": "Some of these results are doubtful; see the notes after them.", "structure": {"cell": {"a": 6.102, "b": 17.341, "c": 4.578, "beta": 115.74}, "sites": [["Co", "4g", 0, 0.2091, 0], ["H", "4i", 0.1867, 0, 0.4387], ["C", "4i", 0.3257, 0, 0.686], ["C", "8j", 0.0902, 0.4295, 0.1606], ["C", "8j", 0.212, 0.3592, 0.3518], ["O", "8j", 0.206, 0.1353, 0.3463], ["O", "8j", 0.2405, 0.2993, 0.2092]], "relaxed_in": "r²SCAN", "starting_structure": "a measured one from the Crystallography Open Database"}, "values": {"electron_mass_mₑ": 1.5, "electron_masses_by_direction_mₑ": {"at 2° from the normal to the ab plane": 1.3, "along b": 1.4, "at 2° from a": 1.8}, "electron_density_of_states_mass_mₑ": 0.88, "effective_density_of_conduction_states_at_300_K_per_cm3": 2.1e+19, "conduction_bottom_at": "zone-boundary point k = (0, 1, 0.5)", "distance_to_the_next_conduction_band_of_its_spin_eV": 0.35, "distance_to_the_conduction_bottom_of_the_other_spin_eV": 0.25, "hole_mass_mₑ": 7.7, "hole_masses_by_direction_mₑ": {"at 11° from [101]": 5.6, "along b": 8.2, "at 7° from [10−1]": 11}, "hole_density_of_states_mass_mₑ": 4.2, "effective_density_of_valence_states_at_300_K_per_cm3": 2.2e+20, "valence_top_at": "zone-boundary point k = (0, 1, 0.5)", "distance_to_the_next_valence_band_of_its_spin_eV": 0.02, "distance_to_the_valence_top_of_the_other_spin_eV": 0.86}, "ground_state": {"method": "r²SCAN", "program": "dft", "energy_above_hull_meV_per_atom": 165, "magnetic_order": "ferromagnetic", "kind_of_order_is_decided_in_this_method": false}, "notes_on_the_results": {"notes": ["The gap of these bands, 1.14 eV, is well under HSE06's, 2.92, but HSE06 can overstate the gaps of such compounds, so either may be the nearer.", "The remaining notes are on the crystal's structure and ground state.", "The magnetic order is undecided, since the lowest states are too close to rank with confidence.", "The gap depends on the order: in r²SCAN and on the same k-points, another state, with opposed spins and no net moment, has a gap that is 0.14 eV wider.", "Without a U, the gap in r²SCAN of a compound with moments on an open d shell can be several times too narrow."]}, "run_times": {"this_property": ["r²SCAN single point with band energies, 5 runs (22 atoms, 192 k-points, spin-polarised): from 17 s (bands at 61 k-points) to 48 s (bands at 320 k-points) on 16 vCPUs (AMD EPYC), summing to 2.7 min.", "BoltzTraP2, band interpolation and Boltzmann transport (22 atoms, 7 bands, 395 irreducible k-points): 7 s on 4 vCPUs (AMD EPYC).", "Together these used 44 vCPU-minutes."]}}